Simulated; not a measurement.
{"formula": "K2LiGdCl6", "space_group": "Fm-3m", "property": "Mössbauer parameters", "of": {"nucleus": "155Gd"}, "method": {"name": "r²SCAN+rVV10", "program": "dft", "known_error": "In our tests its isomer shifts missed 17 measured ones by 0.02 mm/s on average, of a range of 0.7."}, "notes": ["The parameters are for atoms at rest. Velocities are for the γ ray of 86.5 keV.", "The isomer shift is against a source in SmPd₃, from the density at the nucleus by a straight line that is fitted to the measured shifts of 17 sites. Thirteen of those sites are in closely related silicides, and none is in an oxide.", "The remaining notes are on the crystal's structure and ground state.", "The gap of a halide in r²SCAN+rVV10 is typically 25 to 35% too narrow, by our tests.", "r²SCAN+rVV10 can choose the wrong magnetic order, or give one to a crystal that really has none."], "caution": "The crystal's structure or ground state is in some doubt; see the notes after the results.", "values": {"sites": {"Gd": {"isomer_shift_mm_per_s": 0.49, "quadrupole_coupling_mm_per_s": 0}}}, "structure": {"cell": {"a": 10.24}, "sites": [["K", "8c", 0.25, 0.25, 0.25], ["Li", "4a", 0, 0, 0], ["Gd", "4b", 0.5, 0.5, 0.5], ["Cl", "24e", 0.2432, 0, 0]], "relaxed_in": "r²SCAN+rVV10", "starting_structure": "a calculated one from the Alexandria database"}, "ground_state": {"method": "r²SCAN+rVV10", "program": "dft", "energy_above_hull_meV_per_atom": 62, "magnetic_order": "ferromagnetic", "kind_of_order_is_decided_in_this_method": false}, "notes_on_the_results": {"notes": ["No hyperfine field is given, since in our tests at Eu and Gd its contact part was 3 to 8 times the whole measured field.", "The remaining notes are on the crystal's structure and ground state.", "The magnetic order is undecided, since the lowest states are too close to rank with confidence. The spins lie 7.2 Å or more apart and hardly couple, so they would be paramagnetic at all but the lowest temperatures."]}, "run_times": {"this_property": ["r²SCAN+rVV10 single point with electric field gradients (10 atoms, 6×6×6 k-mesh, spin-polarised): 59 s on 4 vCPUs (Intel Xeon)."]}}